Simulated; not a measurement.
{"material": "Pm-3m TmIn₃(100) on I-4 Ni₃P(110)", "family": "joints between two conductors", "design": {"substrate": "Ni3P", "film": "TmIn3", "fit": 1}, "method": "One abrupt interface between two stoichiometric slabs in vacuum, at 0 K, with the film strained to the substrate. Indices are on the axes of each space group's standard setting. Each crystal was relaxed beforehand in r²SCAN+rVV10 in VASP. The learned potential PET-MAD ranked its faces and endings, and with D3 chose the arrangement, and but for magnetic metals and some other magnets set the film's thinning and inner displacements and each slab's far face, which DFT holds as they are. r²SCAN+rVV10 in our DFT code (PAW, 480 eV, dipole correction) relaxed up to 6 Å on each side of the interface, and the same atoms of each slab alone, for up to three pairs of endings. The values are those of the pair with the highest work of separation less the cost of its two cuts, which is the potential's less what the bare slabs gain in DFT.", "check_against_measurements": {"summary": "The works were compared with published values for 30 pairs. The 6 pairs of solid elements, whose values rest on estimated surface energies, were 0.27 J/m² off (root mean square), but the 24 of a metal on a carbide, nitride or boride, mostly measured as liquid drops and then raised by 28% (the median by which the solid metals' calculated surface energies exceed their liquids' measured surface tensions), were 1.3 J/m² too high on average, and their differences hardly beat predicting none (1.15 against 1.26 J/m²). The work functions of 41 faces, nearly all of elements, were 0.31 eV off, and 0.11 eV too low on average. Works between other compounds, and the distance, are unchecked. About a fifth of the library was added after this comparison: most of its magnets, ordered alloys and semimetals, every crystal of over 24 atoms, and those with Pr, Nd or a noble gas.", "properties": {"work of separation": {"bar": "missed, with an error in a change of 1.18 J/m², against a bar of 0.45 and 1.44 for predicting no change", "least_change_taken_as_resolved": "1.45 J/m²"}, "contact potential": {"bar": "missed, with an error in a change of 0.41 eV, against a bar of 0.30 and 0.82 for predicting no change", "least_change_taken_as_resolved": "0.45 eV"}}}, "known_limit": "Where our DFT code holds a lanthanide's 4f shell in the core, it uses pslibrary's PAW files with an added f projector. That projector was set by agreement with VASP, so a repeat in VASP isn't wholly independent.", "warnings": ["The 4f electrons of Tm are held in the core, as for a trivalent atom, by pslibrary's PAW files with an added f projector that was set by agreement with VASP.", "Nothing tests how far the two crystals would react in time, or whether this interface could be grown. Other faces, endings or oxygen contents can give very different values."], "substrate": {"formula": "Ni3P", "space_group": "I-4", "lattice_lengths_A": [8.844, 8.844, 4.317], "face": "(110)", "cells_in_the_ending": 1, "outer_planes_before_relaxing": "Ni₂, NiP at 0.4 Å, P at 1.0 Å, Ni at 1.3 Å", "on_the_relaxed_bare_face": "each element's outermost atom lies at a depth of 0.0 Å for Ni and 0.1 Å for P", "bare_work_function_eV": 4.89}, "film": {"formula": "TmIn3", "space_group": "Pm-3m", "lattice_lengths_A": [4.554, 4.554, 4.554], "face": "(100)", "cells_in_the_ending": 1, "outer_planes_before_relaxing": "TmIn, In₂ at 2.3 Å", "on_the_relaxed_bare_face": "each element's outermost atom lies at a depth of 0.0 Å for In and 0.2 Å for Tm", "note": "The lattice lengths are the unstrained crystal's, and the bare levels the strained film's.", "bare_work_function_eV": 3.59}, "fit": "4 cells of TmIn₃(100) on 3 of Ni₃P(110), with [001] along [1-13], in 81.0 Å² and 144 atoms; the film is strained by +0.5% and −2.9% in the plane and +1.2% along its normal", "values": {"work_of_separation_J_per_m2": 2.48, "shortest_distance_across_A": 2.53, "contact_potential_eV": -1.3}, "standard_errors": {}, "definitions": {"work_of_separation_J_per_m2": "The energy to part the interface into two relaxed slabs, with the film still strained.", "shortest_distance_across_A": "The shortest distance between an atom of the substrate and one of the film.", "contact_potential_eV": "The film's work function less the substrate's, on the bare faces that join."}, "search": ["the learned potential PET-MAD, with D3's dispersion, relaxed 32 placings of 2 pairs of endings, and has a work of separation of 2.49 J/m² for this one", "Ni₃P ends, before relaxing and in one cell of its face, in Ni₂, NiP at 0.4 Å, P at 1.0 Å, Ni at 1.3 Å", "TmIn₃ ends, before relaxing and in one cell of its face, in TmIn, In₂ at 2.3 Å", "the potential has no spin, and was given Y in place of Tm"], "other_endings": ["in the same DFT with TmIn₃ ending in In₂, TmIn at 2.3 Å, which ranks 0.43 J/m² behind: contact potential −0.62 eV and work of separation 2.06 J/m², with a bare work function of 4.27 eV for TmIn₃ and In–Ni nearest across (its joined cell's furthest atom, of Ni, moved 0.50 Å)"], "bonding": "shortest distance across 2.53 Å (Tm–Ni, the film's atom first); contacts within 1.17 times their covalent radii and 0.7 Å of both atoms' shortest: Tm–Ni 14.8 per nm² at 2.53–3.23 Å, In–Ni 8.6 per nm² at 2.55–2.70 Å, Tm–P 4.9 per nm² at 2.86–3.18 Å", "structure": {"cell_A": [[6.475, 6.254, 0.0], [-6.475, 6.254, 0.0], [0.0, 0.0, 38.4]], "symbols": "Ni Ni P Ni P Ni Ni Ni Ni Ni Ni P Ni P Ni Ni Ni Ni P Ni P Ni Ni Ni Ni Ni Ni P Ni P Ni Ni Ni Ni P Ni P Ni Ni Ni Ni Ni Ni P Ni P Ni Ni Ni Ni P Ni P Ni Ni Ni Ni Ni Ni P Ni P Ni Ni Ni Ni P Ni P Ni Ni Ni Ni Ni Ni P Ni P Ni Ni Ni Ni P Ni P Ni Ni Ni Ni Ni Ni P Ni P Ni Ni In In Tm In In In Tm In In In Tm In In In Tm In In In Tm In In In Tm In In In Tm In In In Tm In In In Tm In In In Tm In In In Tm In In In Tm In", "substrate_atoms": 96, "positions_from_the_learned_potential_A": [[-5.28, 5.36, 6.76], [2.18, 9.21, 6.81], [-3.13, 4.74, 6.93], [1.1, 6.92, 7.04], [-1.04, 7.45, 7.36], [0.1, 9.29, 7.84], [0.01, 11.84, 8.83], [-4.33, 4.32, 8.89], [2.15, 8.19, 9.19], [-0.01, 6.96, 9.32], [0.04, 9.59, 10.22], [-3.32, 5.22, 10.55], [-5.48, 5.62, 11.13], [-1.0, 7.9, 11.08], [2.14, 9.71, 11.45], [1.18, 7.3, 11.51], [-3.17, 5.23, 12.81], [-0.01, 9.09, 12.83], [1.15, 10.89, 13.24], [-1.19, 6.94, 13.17], [0.99, 7.33, 13.77], [2.2, 9.19, 14.07], [-4.33, 5.61, 15.01], [-0.02, 10.59, 15.13], [-0.04, 8.22, 15.49], [2.2, 6.99, 15.51], [2.15, 9.62, 16.43], [1.01, 11.48, 16.91], [-3.35, 5.72, 17.49], [1.16, 7.9, 17.36], [0.04, 9.7, 17.78], [-1.01, 7.28, 17.75], [3.35, 5.36, 6.76], [-2.14, 9.21, 6.81], [-0.97, 10.99, 6.93], [-3.21, 6.92, 7.04], [1.12, 1.2, 7.36], [2.26, 3.03, 7.84], [2.17, 5.59, 8.83], [4.3, 4.32, 8.89], [-2.17, 8.19, 9.19], [-4.33, 6.96, 9.32], [2.2, 3.34, 10.22], [5.31, 5.22, 10.55], [3.16, 5.62, 11.13], [1.16, 1.64, 11.08], [-2.18, 9.71, 11.45], [-3.14, 7.3, 11.51], [-0.99, 11.48, 12.83], [2.16, 2.83, 12.82], [3.33, 4.63, 13.23], [-5.49, 6.92, 13.19], [-3.32, 7.32, 13.76], [-2.11, 9.19, 14.12], [4.32, 5.58, 15.02], [2.13, 4.37, 15.1], [-4.38, 8.26, 15.39], [-2.16, 6.94, 15.56], [-2.05, 9.64, 16.52], [3.21, 5.21, 16.89], [5.34, 5.72, 17.54], [-3.19, 7.92, 17.24], [2.14, 3.48, 17.6], [1.11, 1.16, 17.62], [-0.96, 5.36, 6.76], [0.02, 2.96, 6.81], [1.19, 4.74, 6.93], [5.42, 6.92, 7.04], [3.28, 7.45, 7.36], [-2.06, 3.03, 7.84], [-2.15, 5.59, 8.83], [-0.02, 4.32, 8.89], [-0.01, 1.93, 9.19], [4.3, 6.96, 9.32], [-2.12, 3.34, 10.22], [0.99, 5.22, 10.55], [-1.16, 5.62, 11.13], [3.32, 7.9, 11.08], [-0.02, 3.45, 11.45], [-0.98, 1.04, 11.51], [1.2, 5.22, 12.8], [-2.17, 2.83, 12.8], [-0.99, 4.63, 13.17], [3.16, 6.92, 13.18], [5.32, 7.32, 13.75], [0.04, 2.93, 14.07], [-0.02, 5.61, 14.9], [-2.21, 4.37, 15.0], [4.26, 8.22, 15.38], [-0.03, 0.66, 15.55], [0.06, 3.38, 16.43], [-1.15, 5.25, 16.79], [0.99, 5.69, 17.17], [-1.06, 1.68, 17.28], [-2.21, 3.48, 17.34], [3.27, 7.28, 17.73], [2.56, 7.61, 31.63], [2.56, 4.48, 31.64], [0.94, 6.04, 29.12], [4.18, 6.04, 29.26], [2.56, 7.61, 26.83], [2.56, 4.48, 26.83], [0.93, 6.02, 24.48], [4.18, 6.04, 24.52], [2.56, 7.59, 22.23], [2.59, 4.45, 22.11], [1.02, 6.0, 19.78], [4.22, 6.17, 19.99], [-0.67, 4.48, 31.63], [-0.67, 1.35, 31.64], [-2.3, 2.92, 29.12], [0.94, 2.92, 29.26], [-0.67, 4.48, 26.83], [-0.67, 1.36, 26.83], [-2.26, 2.92, 24.48], [0.95, 2.92, 24.49], [-0.65, 4.49, 22.09], [-0.63, 1.37, 22.11], [-2.42, 2.99, 19.86], [0.91, 2.82, 19.76], [-0.67, 10.73, 31.63], [-0.67, 7.61, 31.64], [-2.3, 9.17, 29.12], [0.94, 9.17, 29.26], [-0.67, 10.74, 26.83], [-0.67, 7.61, 26.83], [-2.32, 9.16, 24.51], [0.94, 9.17, 24.51], [-0.72, 10.74, 22.23], [-0.73, 7.6, 22.18], [-2.21, 9.36, 19.55], [0.89, 9.09, 20.16], [-3.91, 7.61, 31.63], [-3.91, 4.48, 31.64], [-5.53, 6.04, 29.12], [-2.29, 6.04, 29.26], [-3.91, 7.61, 26.83], [-3.91, 4.48, 26.83], [-5.53, 6.07, 24.48], [-2.3, 6.05, 24.51], [-3.89, 7.64, 22.03], [-3.9, 4.52, 22.23], [-5.54, 5.84, 19.8], [-2.25, 6.14, 19.87]], "relaxed_positions_A": [[-5.28, 5.36, 6.76], [2.18, 9.21, 6.81], [-3.13, 4.74, 6.93], [1.1, 6.92, 7.04], [-1.04, 7.45, 7.36], [0.1, 9.29, 7.84], [0.01, 11.84, 8.83], [-4.33, 4.32, 8.89], [2.15, 8.19, 9.19], [-0.01, 6.96, 9.32], [0.04, 9.59, 10.22], [-3.32, 5.22, 10.55], [-5.48, 5.62, 11.13], [-1.0, 7.9, 11.08], [2.14, 9.71, 11.45], [1.18, 7.3, 11.51], [-3.17, 5.23, 12.83], [-0.01, 9.09, 12.84], [1.15, 10.9, 13.26], [-1.19, 6.94, 13.18], [1.0, 7.33, 13.78], [2.21, 9.2, 14.09], [-4.33, 5.62, 15.03], [-0.02, 10.59, 15.16], [-0.03, 8.22, 15.49], [2.21, 7.02, 15.54], [2.16, 9.64, 16.45], [1.01, 11.5, 16.93], [-3.35, 5.73, 17.5], [1.15, 7.91, 17.37], [0.03, 9.72, 17.79], [-1.01, 7.29, 17.79], [3.35, 5.36, 6.76], [-2.14, 9.21, 6.81], [-0.97, 10.99, 6.93], [-3.21, 6.92, 7.04], [1.12, 1.2, 7.36], [2.26, 3.03, 7.84], [2.17, 5.59, 8.83], [4.3, 4.32, 8.89], [-2.17, 8.19, 9.19], [-4.33, 6.96, 9.32], [2.2, 3.34, 10.22], [5.31, 5.22, 10.55], [3.16, 5.62, 11.13], [1.16, 1.64, 11.08], [-2.18, 9.71, 11.45], [-3.14, 7.3, 11.51], [-0.99, 11.48, 12.84], [2.16, 2.84, 12.83], [3.33, 4.64, 13.25], [-5.48, 6.93, 13.19], [-3.31, 7.33, 13.77], [-2.1, 9.2, 14.14], [4.33, 5.6, 15.02], [2.13, 4.38, 15.12], [-4.38, 8.26, 15.4], [-2.14, 6.96, 15.58], [-2.05, 9.67, 16.54], [3.21, 5.23, 16.9], [5.35, 5.75, 17.56], [-3.19, 7.93, 17.25], [2.16, 3.49, 17.64], [1.11, 1.16, 17.65], [-0.96, 5.36, 6.76], [0.02, 2.96, 6.81], [1.19, 4.74, 6.93], [5.42, 6.92, 7.04], [3.28, 7.45, 7.36], [-2.06, 3.03, 7.84], [-2.15, 5.59, 8.83], [-0.02, 4.32, 8.89], [-0.01, 1.93, 9.19], [4.3, 6.96, 9.32], [-2.12, 3.34, 10.22], [0.99, 5.22, 10.55], [-1.16, 5.62, 11.13], [3.32, 7.9, 11.08], [-0.02, 3.45, 11.45], [-0.98, 1.04, 11.51], [1.2, 5.22, 12.81], [-2.17, 2.83, 12.82], [-1.0, 4.64, 13.2], [3.16, 6.92, 13.19], [5.33, 7.33, 13.77], [0.04, 2.95, 14.1], [-0.01, 5.62, 14.92], [-2.21, 4.38, 15.04], [4.27, 8.24, 15.41], [-0.03, 0.68, 15.58], [0.06, 3.42, 16.45], [-1.14, 5.27, 16.82], [1.01, 5.71, 17.22], [-1.06, 1.7, 17.3], [-2.21, 3.5, 17.43], [3.26, 7.3, 17.76], [2.55, 7.6, 31.52], [2.55, 4.47, 31.53], [0.93, 6.03, 29.01], [4.17, 6.04, 29.15], [2.55, 7.6, 26.72], [2.55, 4.47, 26.72], [0.92, 6.01, 24.43], [4.18, 6.03, 24.46], [2.56, 7.56, 22.22], [2.58, 4.44, 22.09], [1.02, 6.01, 19.78], [4.21, 6.1, 19.95], [-0.68, 4.47, 31.52], [-0.69, 1.34, 31.53], [-2.31, 2.91, 29.01], [0.93, 2.91, 29.15], [-0.69, 4.47, 26.72], [-0.69, 1.35, 26.72], [-2.26, 2.92, 24.41], [0.94, 2.91, 24.44], [-0.66, 4.47, 22.06], [-0.65, 1.34, 22.07], [-2.44, 2.93, 19.88], [0.87, 2.85, 19.75], [-0.68, 10.72, 31.52], [-0.69, 7.6, 31.53], [-2.31, 9.16, 29.01], [0.93, 9.16, 29.15], [-0.69, 10.73, 26.72], [-0.69, 7.6, 26.72], [-2.33, 9.15, 24.45], [0.93, 9.16, 24.45], [-0.72, 10.72, 22.2], [-0.73, 7.58, 22.16], [-2.22, 9.32, 19.55], [0.91, 9.1, 20.12], [-3.92, 7.6, 31.52], [-3.92, 4.47, 31.53], [-5.54, 6.03, 29.01], [-2.31, 6.04, 29.15], [-3.92, 7.6, 26.72], [-3.92, 4.47, 26.72], [-5.54, 6.06, 24.43], [-2.31, 6.04, 24.46], [-3.89, 7.62, 22.0], [-3.91, 4.5, 22.2], [-5.53, 5.84, 19.78], [-2.23, 6.08, 19.85]], "largest_force_eV_per_A": 0.015}, "run_times": ["structure search with the learned potential PET-MAD and D3 (144 atoms): 200 s on 16 vCPUs (Intel Xeon).", "r²SCAN+rVV10 relaxation of a slab in our DFT code, 5 runs (48 to 144 atoms): 39 to 658 s each on 16 vCPUs (AMD EPYC, Intel Xeon).", "r²SCAN+rVV10 single point of a slab in our DFT code, 5 runs (48 to 144 atoms): 18 to 507 s each on 16 vCPUs (AMD EPYC)."]}